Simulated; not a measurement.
{"formula": "Ra2CuWO6", "space_group": "I4/mmm", "property": "magnetic ground state among collinear orders", "method": {"name": "r²SCAN+U (U = 3 eV on Cu and 3 eV on W)", "program": "dft", "known_error": "It can choose the wrong order, or give one to a crystal that really has none, and on three antiferromagnets of divalent Cu in our tests, r²SCAN with a U made the strongest coupling 1.3 to 1.9 times the measured one."}, "notes": ["The moments are spins alone, and a site's is that within a sphere whose radius is about 0.4 of its atom's shortest bond.", "A label such as O2 counts that element's sites, in the structure's order.", "The values with spin–orbit coupling rest on a further run, with no atom moved and the spins started along c. All the others leave it out.", "Nearly all the compounds of Ra from which the hull is built are copies of like elements' compounds, so a missing competing phase is likelier than usual.", "In our tests on ten oxides and oxychlorides of divalent Cu, the gap in r²SCAN with a U missed measured ones by 0.4 eV on average, and was from 1.0 too narrow to 0.4 too wide."], "caution": "Some of these results are doubtful; see the notes after them.", "values": {"magnetic_order": "antiferromagnetic", "kind_of_order_is_decided_in_this_method": true, "net_moment_μB_per_formula_unit": 0.0, "site_moments_μB": {"Cu": [0.71, -0.71], "O2": [0.05, -0.05]}, "with_spin_orbit": {"sizes_of_spin_moments_μB": {"Cu": 0.71}}, "without_it_on_the_same_k_points": {"sizes_of_spin_moments_μB": {"Cu": 0.71}}, "list_of_orders": [{"order": "the ground state's order (spins opposed in half of the Cu–Cu pairs at 5.60 Å and half at 6.02 Å)", "energy_meV_per_magnetic_atom": -22}, {"order": "spins opposed in all of the Cu–Cu pairs at 5.60 Å and half at 6.02 Å", "energy_meV_per_magnetic_atom": 0.0}, {"order": "parallel spins", "energy_meV_per_magnetic_atom": 0}, {"order": "spins opposed in none of the Cu–Cu pairs at 5.60 Å and all at 6.02 Å", "energy_meV_per_magnetic_atom": 0.0}]}, "structure": {"cell": {"a": 5.6, "c": 9.065}, "sites": [["Ra", "4d", 0, 0.5, 0.25], ["Cu", "2a", 0, 0, 0], ["W", "2b", 0, 0, 0.5], ["O", "4e", 0, 0, 0.2892], ["O", "8h", 0.2545, 0.2545, 0]], "relaxed_in": "r²SCAN+U (U = 3 eV on Cu and 3 eV on W)", "starting_structure": "a guess, made by putting other elements into another crystal's structure, with its cell estimated from like compounds, by learned potentials and a fit to DFT's volumes"}, "ground_state": {"method": "r²SCAN+U", "program": "dft", "energy_above_hull_meV_per_atom": 21}, "notes_on_the_results": {"notes": ["By their coarse meshes of k-points, the list's energies can be several meV off.", "Spins are opposed in half of the Cu–Cu pairs at 5.60 Å and in half at 6.02 Å. The spins form alternating (101) layers, 4.8 Å apart.", "This is the lowest state found from five collinear starts. The list's distances and energies, per Cu, are from rougher runs with fewer k-points, on the structure relaxed from parallel spins. With the full k-points, and relaxed only where that promised a gain, this state lies 23 meV per Cu below parallel spins. Relaxing this order promised next to no gain, so its structure is the one to which the parallel start relaxed. The list leaves out the state without moments, which lies at +522.", "The electrons with a U may settle in several states, and this is the lowest that a search found in this cell."]}}